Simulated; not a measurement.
{"formula": "C22H16CoN14S2", "space_group": "P-1", "property": "Bader charges", "method": {"name": "r²SCAN+rVV10, with Bader's analysis of the density", "program": "our DFT code", "known_error": "In our tests on over 100 crystals, our DFT code's and VASP's mean charges of an element differed by 0.01 e in the median, and by about 0.3 e at most, in perchlorates, where our DFT code's match a calculation with all the electrons."}, "notes": ["Sites are numbered by element in the order of the structure's list, and are given only where an element's atoms differ by 0.05 e or more.", "A Bader charge is not an oxidation state: in a salt it's usually smaller, and in an alloy it also counts how the atoms share the space.", "Our own script averages the atoms' charges, and gives any maximum of the density on a bond between two like atoms of a non-metal or metalloid to those atoms.", "The remaining notes are on the crystal's structure and ground state.", "Without a U, the gap in r²SCAN+rVV10 of a compound with moments on an open d shell can be several times too narrow.", "r²SCAN+rVV10 can choose the wrong magnetic order, or give one to a crystal that really has none."], "caution": "The crystal's structure or ground state is in some doubt; see the notes after the results.", "structure": {"cell": {"a": 6.929, "b": 9.441, "c": 9.761, "alpha": 90.39, "beta": 76.61, "gamma": 67.24}, "sites": [["Co", "1a", 0, 0, 0], ["C", "2i", 0.1004, 0.2203, 0.7786], ["C", "2i", 0.1223, 0.5882, 0.6772], ["C", "2i", 0.1661, 0.6679, 0.5631], ["C", "2i", 0.1953, 0.3649, 0.897], ["C", "2i", 0.1842, 0.4294, 0.6527], ["C", "2i", 0.2094, 0.9897, 0.2621], ["C", "2i", 0.2724, 0.5912, 0.4284], ["C", "2i", 0.2808, 0.3508, 0.5178], ["C", "2i", 0.3266, 0.4332, 0.4069], ["C", "2i", 0.3975, 0.7924, 0.7609], ["C", "2i", 0.4553, 0.4162, 0.1454], ["N", "2i", 0.102, 0.1727, 0.9046], ["N", "2i", 0.1132, 0.0093, 0.1746], ["N", "2i", 0.1637, 0.2639, 0.9798], ["N", "2i", 0.155, 0.3443, 0.7696], ["N", "2i", 0.2981, 0.8146, 0.8956], ["N", "2i", 0.3919, 0.6826, 0.9558], ["N", "2i", 0.4447, 0.3531, 0.2709], ["H", "2i", 0.0384, 0.6493, 0.7824], ["H", "2i", 0.0602, 0.1713, 0.6946], ["H", "2i", 0.1198, 0.7913, 0.5789], ["H", "2i", 0.2473, 0.4536, 0.9218], ["H", "2i", 0.3173, 0.6543, 0.3431], ["H", "2i", 0.3217, 0.2281, 0.4996], ["H", "2i", 0.3592, 0.8741, 0.6846], ["H", "2i", 0.3532, 0.5328, 0.1324], ["S", "2i", 0.3362, 0.9631, 0.387]], "relaxed_in": "r²SCAN+rVV10", "starting_structure": "a measured one from the Crystallography Open Database"}, "values": {"mean_charges_e": {"Co": 1.42, "C": 0.49, "N": -1.04, "H": 0.13, "S": 0.11}, "charges_of_unlike_sites_e": {"C1": 1.06, "C2": -0.03, "C3": -0.01, "C4": 1.07, "C5": 0.33, "C6": 0.53, "C7": -0.01, "C8": 0.03, "C9": 0.34, "C10": 1.08, "C11": 1.03, "N1": -0.8, "N2": -1.42, "N3": -0.74, "N4": -1.39, "N5": -0.8, "N6": -0.76, "N7": -1.38, "H1": 0.13, "H2": 0.16, "H3": 0.1, "H4": 0.14, "H5": 0.08, "H6": 0.12, "H7": 0.16, "H8": 0.17}, "mean_basin_volumes_Å3": {"Co": 9.2, "C": 9.5, "N": 13.7, "H": 5.5, "S": 31.1}}, "ground_state": {"method": "r²SCAN+rVV10", "program": "our DFT code", "energy_above_hull_meV_per_atom": 266, "magnetic_order": "ferromagnetic", "kind_of_order_is_decided_in_this_method": false}, "notes_on_the_results": {"notes": ["The remaining notes are on the crystal's structure and ground state.", "Its volume ends 5% smaller than in the measured structure from which it began. The calculation leaves out thermal and zero-point expansion.", "The magnetic order is undecided, since the lowest states are too close to rank with confidence.", "The gap depends on the order: in r²SCAN+rVV10 and on the same k-points, another state, with opposed spins and no net moment, has a gap that is 0.05 eV wider."]}, "run_times": {"this_property": ["Our DFT code, r²SCAN+rVV10 single point with Bader charges (55 atoms, 90 k-points, spin-polarised): 2.6 min on 16 vCPUs (AMD EPYC)."]}}